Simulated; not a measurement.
{"material": "NiGa on Si(110)", "family": "metallic compounds on silicon and germanium", "design": {"semiconductor": "Si", "face": "(110)", "contact": "NiGa"}, "name": "NiGa on Si(110)", "semiconductor": "Si", "semiconductor_face": "(110)", "contact": "NiGa", "contact_structure": "CsCl type", "contact_space_group": "Pm-3m", "spin": "none, so any magnetic order is left out", "terminating_element": null, "segregated_element": null, "method": "Periodic cells of alternating semiconductor and contact, each with two interfaces and its own orientation of the contact, which takes the strain. The learned potential PET-MAD chose each cell's endings and arrangement. Our DFT code then relaxed all but the semiconductor's middle in r²SCAN (PAW, 480 eV). A barrier joins r²SCAN's Fermi level to the bulk's HSE06 band edges through the electrostatic potential in that middle, with spin–orbit coupling in the valence edge. It and the interface energy are means of the cell's two interfaces. The interface energy is against the bulk semiconductor and the strained contact, whose strain energy is the learned potential's, at the chemical potentials given, which are in the middle of any range that is left free, and against the pure element for any added atoms. That with no reservoir has each cell at the potentials that favour it least, of those that the two crystals allow. A relaxation has settled once its forces are under 0.12 eV/Å and the next step promises under 0.03 eV, or once they are under 0.35 eV/Å and two steps have gained under 0.03 eV.", "check_against_measurements": {"summary": "This method failed its comparison with measurements on such contacts. Against published barriers of 12 compound contacts on Si and Ge, half of them sputtered nitrides and most with one reading, it was 0.30 eV off (root mean square). The difference between two contacts was 0.36 eV off, which is worse than the 0.26 eV of predicting none, and had the right sign in only 7 of 18 pairs that differ by 0.2 eV or more. Three of the nitrides, including the worst miss, had an amorphous layer at the interface, which the calculation lacks, but it fails without them too. SiGe and interface energies are unchecked. So these values are this method's, and aren't known to be a real contact's.", "properties": {}}, "notes": ["every interface is clean and at 0 K; the search lets the outer 3 to 4 Å of each crystal mix, which for a reactive metal can take up most or all of the contact, as that may be only 11 Å thick", "the search is short and can miss the lowest arrangement, and the barriers have no image lowering or band bending", "the k-mesh is shifted to leave out the zone's centre, so states at a band's very edge aren't sampled; a negative barrier means that the Fermi level lies in the band, and its size is rough", "VASP supplied the band edges' small steps from the k-mesh to the true extrema, and the spin–orbit shift"], "electron_barrier_eV": 0.5, "hole_barrier_eV": 0.62, "hse06_band_gap_eV": 1.12, "interface_energy_J_per_m2": 0.58, "interface_energy_with_no_reservoir_J_per_m2": 1.02, "values_are": "means over the cells", "cells_without_a_result": 0, "barrier_standard_error_eV": 0.08, "barrier_standard_error_is": "from the 0.14 eV by which such a contact's cells usually scatter", "chemical_potentials_against_the_elements_eV": {"Si": 0.0, "Ni": -0.36, "Ga": -0.36}, "cells": [{"contact_face": "(100)", "contact_strains_percent": [0.2, -5.5], "area_angstrom2": 62.8, "formula": "Ga32Ni42Si78", "electron_barrier_eV": 0.47, "hole_barrier_eV": 0.65, "interface_energy_J_per_m2": 0.54, "k_mesh": [6, 2, 1], "largest_force_eV_per_angstrom": 0.039, "relaxation_settled": true, "thickest_mixed_layer_angstrom": 0.4, "contact_atoms": 74, "contact_atoms_over_3.6_angstrom_from_the_semiconductors": 44, "structure_from_the_learned_potential": {"lattice_angstrom": [[0.0, 5.44, 0.0], [-11.539, 0.0, 0.0], [-2.04, -0.21, 38.2]], "species": ["Ni", "Ni", "Ni", "Ni", "Ni", "Ni", "Ni", "Ni", "Ga", "Ga", "Ga", "Ga", "Ga", "Ga", "Ga", "Ga", "Ni", "Ni", "Ni", "Ni", "Ni", "Ni", "Ni", "Ni", "Si", "Si", "Si", "Si", "Si", "Si", "Ni", "Si", "Si", "Si", "Si", "Si", "Si", "Si", "Si", "Si", "Si", "Si", "Si", "Si", "Si", "Si", "Si", "Si", "Si", "Si", "Si", "Si", "Si", "Si", "Si", "Si", "Si", "Si", "Si", "Si", "Si", "Si", "Si", "Si", "Si", "Si", "Si", "Si", "Si", "Si", "Si", "Si", "Si", "Si", "Si", "Si", "Si", "Si", "Si", "Si", "Si", "Si", "Si", "Si", "Si", "Si", "Si", "Si", "Si", "Si", "Si", "Si", "Si", "Si", "Si", "Si", "Si", "Ni", "Si", "Si", "Si", "Si", "Si", "Si", "Ni", "Ni", "Ni", "Ni", "Ni", "Ni", "Ni", "Ni", "Ga", "Ga", "Ga", "Ga", "Ga", "Ga", "Ga", "Ga", "Ni", "Ni", "Ni", "Ni", "Ni", "Ni", "Ni", "Ni", "Ga", "Ga", "Ga", "Ga", "Ga", "Ga", "Ga", "Ga", "Ni", "Ni", "Ni", "Ni", "Ni", "Ni", "Ni", "Ni", "Ga", "Ga", "Ga", "Ga", "Ga", "Ga", "Ga", "Ga"], "cartesian_positions_angstrom": [[-1.315, 0.793, -16.124], [-1.313, 3.497, -16.123], [-7.109, 3.514, -16.079], [-10.012, 0.793, -16.073], [-4.325, 3.517, -16.052], [-7.112, 0.767, -16.056], [-10.016, 3.494, -16.066], [-4.317, 0.769, -16.034], [-2.761, 2.166, -14.676], [-2.803, 4.848, -14.668], [-11.46, 4.869, -14.633], [-8.544, 4.845, -14.606], [-8.573, 2.16, -14.601], [-5.725, 2.136, -14.572], [-11.464, 2.141, -14.505], [-5.708, 4.872, -14.4], [-4.087, 0.875, -13.129], [-1.403, 0.732, -13.09], [-9.983, 0.735, -13.081], [-4.233, 3.407, -13.028], [-10.057, 3.552, -13.031], [-1.366, 3.565, -13.02], [-7.264, 0.842, -12.998], [-7.107, 3.43, -12.9], [-11.469, 4.867, -11.806], [-2.964, 4.825, -11.804], [-2.626, 2.166, -11.769], [-5.635, 2.112, -11.762], [-8.504, 4.802, -11.757], [-8.79, 2.178, -11.737], [-5.52, 5.066, -11.498], [-5.764, 1.203, -9.636], [-11.529, 0.226, -9.629], [-3.805, 5.293, -9.621], [-2.045, 1.443, -9.583], [-7.758, 5.356, -9.574], [-9.504, 1.49, -9.564], [-11.536, 4.176, -7.748], [-5.758, 2.638, -7.718], [-1.904, 2.777, -7.678], [-3.86, 4.017, -7.674], [-7.658, 4.029, -7.666], [-9.624, 2.801, -7.659], [-1.916, 1.372, -5.778], [-9.619, 1.37, -5.777], [-5.763, 1.347, -5.761], [-0.001, 0.014, -5.768], [-7.686, 0.002, -5.772], [-3.844, -0.003, -5.78], [0.0, 4.08, -3.846], [-7.693, 4.08, -3.846], [-3.846, 4.08, -3.846], [-9.616, 2.72, -3.846], [-5.77, 2.72, -3.846], [-1.923, 2.72, -3.846], [-9.616, 1.36, -1.923], [-5.77, 1.36, -1.923], [-1.923, 1.36, -1.923], [-7.693, 0.0, -1.923], [-3.846, 0.0, -1.923], [0.0, 0.0, -1.923], [-7.693, 4.08, 0.0], [-3.846, 4.08, 0.0], [0.0, 4.08, 0.0], [-5.77, 2.72, 0.0], [-1.923, 2.72, 0.0], [-9.616, 2.72, 0.0], [-5.77, 1.36, 1.923], [-1.923, 1.36, 1.923], [-9.616, 1.36, 1.923], [-3.846, 0.0, 1.923], [0.0, 0.0, 1.923], [-7.693, 0.0, 1.923], [-3.846, 4.08, 3.846], [0.0, 4.08, 3.846], [-7.693, 4.08, 3.846], [-1.923, 2.72, 3.846], [-9.616, 2.72, 3.846], [-5.77, 2.72, 3.846], [-1.925, 1.35, 5.769], [-9.618, 1.363, 5.779], [-5.776, 1.362, 5.776], [-0.009, -0.009, 5.776], [-7.698, 0.016, 5.758], [-3.844, -0.008, 5.775], [-3.841, 4.01, 7.662], [-0.019, 4.018, 7.669], [-5.803, 2.778, 7.667], [-9.601, 2.781, 7.671], [-7.702, 4.164, 7.715], [-1.929, 2.63, 7.746], [-3.966, 5.33, 9.564], [-11.428, 5.341, 9.574], [-5.722, 1.465, 9.588], [-9.67, 1.485, 9.605], [-1.931, 1.134, 9.619], [-7.702, 0.158, 9.633], [-7.784, 1.73, 11.523], [-4.631, 4.622, 11.74], [-10.804, 4.627, 11.757], [-4.942, 1.996, 11.767], [-7.75, 4.7, 11.765], [-10.47, 1.988, 11.786], [-1.954, 1.93, 11.796], [-6.301, 3.381, 12.933], [-9.167, 3.389, 12.99], [-0.528, 3.234, 13.019], [-3.369, 3.241, 13.02], [-6.127, 0.504, 13.031], [-0.48, 0.626, 13.08], [-3.431, 0.623, 13.077], [-9.335, 0.494, 13.085], [-7.713, 1.92, 14.388], [-1.955, 4.653, 14.5], [-7.705, 4.66, 14.569], [-4.825, 4.631, 14.617], [-1.958, 1.925, 14.63], [-4.858, 1.948, 14.619], [-10.608, 1.947, 14.648], [-10.644, 4.63, 14.65], [-9.108, 0.588, 16.029], [-6.314, 0.59, 16.046], [-9.101, 3.278, 16.049], [-6.318, 3.279, 16.07], [-3.39, 3.3, 16.08], [-3.393, 0.56, 16.086], [-0.556, 3.3, 16.105], [-0.554, 0.56, 16.11], [-10.576, 4.652, 17.552], [-7.722, 4.654, 17.591], [-4.857, 4.653, 17.582], [-1.981, 4.65, 17.621], [-10.584, 1.93, 17.555], [-7.722, 1.928, 17.594], [-4.849, 1.93, 17.584], [-1.981, 1.931, 17.623], [-9.177, 3.292, 19.096], [-6.283, 3.293, 19.1], [-3.438, 3.292, 19.131], [-0.476, 3.292, 19.064], [-9.172, 0.572, 19.094], [-6.287, 0.572, 19.101], [-3.436, 0.573, 19.13], [-0.477, 0.572, 19.065], [-10.609, 4.653, 20.611], [-7.736, 4.654, 20.6], [-4.872, 4.654, 20.638], [-1.923, 4.652, 20.573], [-10.601, 1.93, 20.614], [-7.735, 1.929, 20.602], [-4.88, 1.931, 20.64], [-1.923, 1.932, 20.576]]}, "structure_relaxed_in_r2scan": {"lattice_angstrom": [[0.0, 5.44, 0.0], [-11.539, 0.0, 0.0], [-2.045, -0.208, 38.189]], "species": ["Ni", "Ni", "Ni", "Ni", "Ni", "Ni", "Ni", "Ni", "Ga", "Ga", "Ga", "Ga", "Ga", "Ga", "Ga", "Ga", "Ni", "Ni", "Ni", "Ni", "Ni", "Ni", "Ni", "Ni", "Si", "Si", "Si", "Si", "Si", "Si", "Ni", "Si", "Si", "Si", "Si", "Si", "Si", "Si", "Si", "Si", "Si", "Si", "Si", "Si", "Si", "Si", "Si", "Si", "Si", "Si", "Si", "Si", "Si", "Si", "Si", "Si", "Si", "Si", "Si", "Si", "Si", "Si", "Si", "Si", "Si", "Si", "Si", "Si", "Si", "Si", "Si", "Si", "Si", "Si", "Si", "Si", "Si", "Si", "Si", "Si", "Si", "Si", "Si", "Si", "Si", "Si", "Si", "Si", "Si", "Si", "Si", "Si", "Si", "Si", "Si", "Si", "Si", "Ni", "Si", "Si", "Si", "Si", "Si", "Si", "Ni", "Ni", "Ni", "Ni", "Ni", "Ni", "Ni", "Ni", "Ga", "Ga", "Ga", "Ga", "Ga", "Ga", "Ga", "Ga", "Ni", "Ni", "Ni", "Ni", "Ni", "Ni", "Ni", "Ni", "Ga", "Ga", "Ga", "Ga", "Ga", "Ga", "Ga", "Ga", "Ni", "Ni", "Ni", "Ni", "Ni", "Ni", "Ni", "Ni", "Ga", "Ga", "Ga", "Ga", "Ga", "Ga", "Ga", "Ga"], "cartesian_positions_angstrom": [[-1.297, 0.795, -16.136], [-1.293, 3.495, -16.147], [-7.127, 3.512, -16.087], [-10.003, 0.792, -16.053], [-4.335, 3.513, -16.025], [-7.127, 0.766, -16.052], [-10.012, 3.492, -16.054], [-4.326, 0.77, -15.999], [-2.751, 2.164, -14.681], [-2.784, 4.845, -14.675], [-11.466, 4.867, -14.631], [-8.546, 4.841, -14.592], [-8.57, 2.159, -14.589], [-5.745, 2.136, -14.562], [-11.469, 2.143, -14.497], [-5.723, 4.865, -14.409], [-4.082, 0.851, -13.136], [-1.412, 0.731, -13.077], [-9.973, 0.733, -13.075], [-4.226, 3.403, -13.026], [-10.055, 3.555, -13.026], [-1.383, 3.571, -13.002], [-7.265, 0.821, -12.966], [-7.1, 3.43, -12.875], [-11.467, 4.872, -11.823], [-2.957, 4.81, -11.805], [-2.639, 2.169, -11.778], [-5.628, 2.096, -11.775], [-8.526, 4.778, -11.748], [-8.79, 2.188, -11.741], [-5.479, 5.086, -11.432], [-5.772, 1.211, -9.636], [-11.534, 0.225, -9.634], [-3.794, 5.289, -9.62], [-2.051, 1.449, -9.589], [-7.784, 5.364, -9.571], [-9.518, 1.506, -9.567], [-11.541, 4.185, -7.748], [-5.762, 2.622, -7.711], [-1.902, 2.775, -7.676], [-3.861, 4.013, -7.675], [-7.662, 4.028, -7.667], [-9.632, 2.805, -7.653], [-1.915, 1.368, -5.78], [-9.622, 1.368, -5.779], [-5.766, 1.342, -5.754], [-0.001, 0.012, -5.769], [-7.684, -0.001, -5.775], [-3.848, -0.007, -5.783], [0.0, 4.08, -3.846], [-7.693, 4.08, -3.846], [-3.846, 4.08, -3.846], [-9.616, 2.72, -3.846], [-5.77, 2.72, -3.846], [-1.923, 2.72, -3.846], [-9.616, 1.36, -1.923], [-5.77, 1.36, -1.923], [-1.923, 1.36, -1.923], [-7.693, 0.0, -1.923], [-3.846, 0.0, -1.923], [0.0, 0.0, -1.923], [-7.693, 4.08, 0.0], [-3.846, 4.08, 0.0], [0.0, 4.08, 0.0], [-5.77, 2.72, 0.0], [-1.923, 2.72, 0.0], [-9.616, 2.72, 0.0], [-5.77, 1.36, 1.923], [-1.923, 1.36, 1.923], [-9.616, 1.36, 1.923], [-3.846, 0.0, 1.923], [0.0, 0.0, 1.923], [-7.693, 0.0, 1.923], [-3.846, 4.08, 3.846], [0.0, 4.08, 3.846], [-7.693, 4.08, 3.846], [-1.923, 2.72, 3.846], [-9.616, 2.72, 3.846], [-5.77, 2.72, 3.846], [-1.922, 1.351, 5.771], [-9.613, 1.366, 5.781], [-5.776, 1.364, 5.777], [-0.007, -0.007, 5.78], [-7.695, 0.022, 5.749], [-3.839, -0.006, 5.778], [-3.829, 4.005, 7.659], [-0.015, 4.021, 7.673], [-5.796, 2.776, 7.669], [-9.595, 2.782, 7.674], [-7.696, 4.176, 7.702], [-1.92, 2.62, 7.749], [-3.95, 5.313, 9.571], [-11.409, 5.34, 9.588], [-5.694, 1.458, 9.587], [-9.662, 1.499, 9.616], [-1.92, 1.139, 9.633], [-7.687, 0.136, 9.629], [-7.847, 1.708, 11.405], [-4.64, 4.615, 11.747], [-10.789, 4.623, 11.772], [-4.913, 2.015, 11.759], [-7.765, 4.696, 11.772], [-10.482, 2.001, 11.793], [-1.954, 1.929, 11.823], [-6.306, 3.372, 12.904], [-9.176, 3.386, 12.998], [-0.511, 3.232, 13.011], [-3.377, 3.242, 13.019], [-6.149, 0.535, 12.996], [-0.468, 0.628, 13.076], [-3.446, 0.626, 13.073], [-9.325, 0.518, 13.091], [-7.703, 1.933, 14.412], [-1.955, 4.656, 14.498], [-7.689, 4.663, 14.562], [-4.837, 4.638, 14.605], [-1.958, 1.931, 14.631], [-4.862, 1.956, 14.607], [-10.625, 1.953, 14.657], [-10.653, 4.636, 14.66], [-9.101, 0.589, 16.001], [-6.298, 0.59, 16.045], [-9.092, 3.285, 16.028], [-6.3, 3.286, 16.08], [-3.398, 3.304, 16.074], [-3.406, 0.565, 16.069], [-0.573, 3.304, 16.128], [-0.567, 0.563, 16.121], [-10.559, 4.655, 17.544], [-7.726, 4.659, 17.586], [-4.855, 4.658, 17.591], [-2.002, 4.655, 17.631], [-10.572, 1.934, 17.544], [-7.726, 1.933, 17.586], [-4.844, 1.933, 17.594], [-2.001, 1.934, 17.634], [-9.166, 3.294, 19.1], [-6.296, 3.296, 19.092], [-3.454, 3.296, 19.151], [-0.462, 3.294, 19.034], [-9.167, 0.575, 19.098], [-6.296, 0.575, 19.094], [-3.454, 0.575, 19.153], [-0.462, 0.575, 19.032], [-10.622, 4.656, 20.596], [-7.736, 4.657, 20.603], [-4.889, 4.656, 20.643], [-1.908, 4.656, 20.553], [-10.61, 1.932, 20.6], [-7.736, 1.93, 20.604], [-4.901, 1.934, 20.643], [-1.906, 1.935, 20.556]]}}, {"contact_face": "(100)", "contact_strains_percent": [6.9, -5.5], "area_angstrom2": 83.7, "formula": "Ga40Ni53Si104", "electron_barrier_eV": 0.52, "hole_barrier_eV": 0.6, "interface_energy_J_per_m2": 0.62, "k_mesh": [6, 2, 1], "largest_force_eV_per_angstrom": 0.052, "relaxation_settled": true, "thickest_mixed_layer_angstrom": 0.3, "contact_atoms": 93, "contact_atoms_over_3.6_angstrom_from_the_semiconductors": 50, "structure_from_the_learned_potential": {"lattice_angstrom": [[0.0, 5.44, 0.0], [-15.386, 0.0, 0.0], [7.362, 2.606, 37.474]], "species": ["Ni", "Ni", "Ni", "Ni", "Ni", "Ni", "Ni", "Ni", "Ni", "Ni", "Ga", "Ga", "Ga", "Ga", "Ga", "Ga", "Ga", "Ga", "Ga", "Ga", "Ni", "Ni", "Ni", "Ni", "Ni", "Ni", "Ni", "Ni", "Ni", "Ni", "Si", "Si", "Si", "Si", "Si", "Si", "Si", "Si", "Ni", "Si", "Si", "Si", "Si", "Si", "Si", "Si", "Si", "Si", "Si", "Si", "Si", "Si", "Si", "Si", "Si", "Si", "Si", "Si", "Si", "Si", "Si", "Si", "Si", "Si", "Si", "Si", "Si", "Si", "Si", "Si", "Si", "Si", "Si", "Si", "Si", "Si", "Si", "Si", "Si", "Si", "Si", "Si", "Si", "Si", "Si", "Si", "Si", "Si", "Si", "Si", "Si", "Si", "Si", "Si", "Si", "Si", "Si", "Si", "Si", "Si", "Si", "Si", "Si", "Si", "Si", "Si", "Si", "Si", "Si", "Si", "Si", "Si", "Si", "Si", "Si", "Si", "Si", "Si", "Si", "Si", "Si", "Si", "Si", "Si", "Si", "Si", "Si", "Ni", "Ni", "Si", "Si", "Si", "Si", "Si", "Si", "Si", "Si", "Ni", "Ni", "Ni", "Ni", "Ni", "Ni", "Ni", "Ni", "Ni", "Ni", "Ga", "Ga", "Ga", "Ga", "Ga", "Ga", "Ga", "Ga", "Ga", "Ga", "Ni", "Ni", "Ni", "Ni", "Ni", "Ni", "Ni", "Ni", "Ni", "Ni", "Ga", "Ga", "Ga", "Ga", "Ga", "Ga", "Ga", "Ga", "Ga", "Ga", "Ni", "Ni", "Ni", "Ni", "Ni", "Ni", "Ni", "Ni", "Ni", "Ni", "Ga", "Ga", "Ga", "Ga", "Ga", "Ga", "Ga", "Ga", "Ga", "Ga"], "cartesian_positions_angstrom": [[-8.41, 3.484, -15.996], [-14.612, 0.754, -15.947], [-5.395, 0.777, -15.913], [-2.336, 3.487, -15.896], [-8.413, 0.762, -15.927], [-14.589, 3.506, -15.906], [-2.32, 0.781, -15.888], [-5.389, 3.49, -15.893], [-11.602, 3.494, -15.776], [-11.585, 0.75, -15.765], [-0.722, 4.85, -14.539], [-0.77, 2.141, -14.535], [-9.868, 2.102, -14.511], [-3.864, 4.885, -14.532], [-9.924, 4.857, -14.466], [-6.975, 4.804, -14.496], [-6.907, 2.172, -14.499], [-13.207, 2.126, -14.458], [-3.864, 2.109, -14.356], [-13.176, 4.816, -14.234], [-11.364, 3.343, -13.119], [-11.659, 0.89, -13.076], [-2.208, 0.731, -13.098], [-2.341, 3.572, -13.034], [-5.549, 0.722, -13.042], [-5.253, 3.579, -12.99], [-8.245, 0.84, -12.941], [-14.829, 3.427, -12.877], [-14.746, 0.852, -12.885], [-8.758, 3.543, -12.623], [-3.804, 4.925, -11.847], [-13.097, 2.372, -11.753], [-10.051, 1.926, -11.752], [-0.788, 4.83, -11.744], [-10.481, 4.856, -11.734], [-6.713, 2.265, -11.747], [-6.958, 4.736, -11.733], [-1.08, 2.17, -11.726], [-12.898, 4.718, -11.596], [-13.423, 1.19, -9.734], [-3.854, 0.286, -9.66], [-11.556, 5.187, -9.608], [-5.878, 1.552, -9.594], [-0.081, 5.417, -9.571], [-9.684, 1.216, -9.55], [-1.829, 1.531, -9.558], [-7.617, 0.012, -9.546], [-3.845, 4.233, -7.761], [-13.46, 2.59, -7.747], [-9.597, 2.663, -7.683], [-15.332, 4.039, -7.686], [-7.707, 4.074, -7.665], [-5.745, 2.839, -7.67], [-1.937, 2.845, -7.661], [-11.55, 3.934, -7.661], [-13.458, 1.332, -5.767], [-9.62, 1.332, -5.753], [-5.759, 1.394, -5.786], [-1.92, 1.388, -5.787], [-11.544, -0.04, -5.788], [-7.686, 0.014, -5.76], [-3.843, 0.037, -5.766], [0.006, -0.004, -5.778], [-11.539, 4.08, -3.846], [-7.693, 4.08, -3.846], [-3.846, 4.08, -3.846], [0.0, 4.08, -3.846], [-9.616, 2.72, -3.846], [-5.77, 2.72, -3.846], [-1.923, 2.72, -3.846], [-13.462, 2.72, -3.846], [-9.616, 1.36, -1.923], [-5.77, 1.36, -1.923], [-1.923, 1.36, -1.923], [-13.462, 1.36, -1.923], [-7.693, 0.0, -1.923], [-3.846, 0.0, -1.923], [0.0, 0.0, -1.923], [-11.539, 0.0, -1.923], [-7.693, 4.08, 0.0], [-3.846, 4.08, 0.0], [0.0, 4.08, 0.0], [-11.539, 4.08, 0.0], [-5.77, 2.72, 0.0], [-1.923, 2.72, 0.0], [-13.462, 2.72, 0.0], [-9.616, 2.72, 0.0], [-5.77, 1.36, 1.923], [-1.923, 1.36, 1.923], [-13.462, 1.36, 1.923], [-9.616, 1.36, 1.923], [-3.846, 0.0, 1.923], [0.0, 0.0, 1.923], [-11.539, 0.0, 1.923], [-7.693, 0.0, 1.923], [-3.846, 4.08, 3.846], [0.0, 4.08, 3.846], [-11.539, 4.08, 3.846], [-7.693, 4.08, 3.846], [-1.923, 2.72, 3.846], [-13.462, 2.72, 3.846], [-9.616, 2.72, 3.846], [-5.77, 2.72, 3.846], [-1.924, 1.36, 5.772], [-13.474, 1.397, 5.788], [-9.617, 1.35, 5.76], [-5.772, 1.314, 5.755], [-0.006, 0.023, 5.768], [-11.552, 0.028, 5.756], [-7.694, -0.033, 5.787], [-3.848, -0.032, 5.79], [-13.485, 2.866, 7.655], [-3.872, 3.944, 7.663], [-7.677, 3.966, 7.674], [-9.642, 2.734, 7.661], [-1.89, 2.742, 7.685], [-11.535, 4.144, 7.693], [-5.78, 2.573, 7.729], [-15.4, 4.195, 7.744], [-9.551, 1.363, 9.542], [-11.622, 0.169, 9.553], [-2.038, 1.349, 9.564], [-3.825, 5.224, 9.59], [-7.795, 5.251, 9.606], [-13.511, 1.626, 9.608], [-5.794, 1.1, 9.643], [-15.366, 0.162, 9.716], [-14.831, 2.146, 11.633], [-5.528, 4.977, 11.6], [-12.432, 2.005, 11.722], [-8.922, 2.118, 11.711], [-2.586, 2.042, 11.728], [-8.679, 4.563, 11.738], [-2.976, 4.684, 11.743], [-11.949, 4.943, 11.773], [-14.997, 4.494, 11.77], [-5.63, 1.909, 11.81], [-10.698, 3.293, 12.64], [-1.236, 0.559, 12.9], [-7.109, 3.278, 12.854], [-1.325, 3.444, 12.908], [-10.132, 0.56, 12.975], [-7.466, 0.698, 12.94], [-4.194, 3.252, 13.02], [-13.572, 0.524, 13.082], [-3.957, 0.745, 13.121], [-13.269, 3.509, 13.144], [-15.061, 2.04, 14.261], [-5.738, 4.77, 14.257], [-8.779, 2.051, 14.46], [-11.831, 1.989, 14.473], [-8.726, 4.681, 14.473], [-15.087, 4.73, 14.484], [-5.766, 1.987, 14.486], [-11.772, 4.755, 14.521], [-2.633, 4.724, 14.569], [-2.583, 2.025, 14.581], [-13.494, 0.671, 15.807], [-13.511, 3.362, 15.825], [-4.256, 0.634, 15.853], [-7.228, 3.38, 15.898], [-10.249, 0.656, 15.871], [-7.22, 0.631, 15.897], [-4.268, 3.39, 15.864], [-1.054, 3.352, 15.937], [-10.235, 3.368, 15.925], [-1.065, 0.671, 15.992], [-14.927, 2.014, 17.344], [-11.879, 2.014, 17.226], [-8.743, 2.002, 17.349], [-5.717, 2.012, 17.333], [-2.689, 2.013, 17.313], [-14.936, 4.733, 17.348], [-11.88, 4.732, 17.23], [-8.748, 4.739, 17.356], [-5.72, 4.728, 17.326], [-2.674, 4.729, 17.309], [-13.334, 0.653, 18.693], [-10.384, 0.654, 18.693], [-7.205, 0.654, 18.788], [-4.189, 0.65, 18.741], [-1.159, 0.653, 18.751], [-13.336, 3.378, 18.691], [-10.372, 3.377, 18.706], [-7.219, 3.37, 18.781], [-4.172, 3.372, 18.747], [-1.173, 3.371, 18.754], [-14.908, 2.019, 20.092], [-11.867, 2.017, 20.146], [-8.825, 2.009, 20.131], [-5.666, 2.014, 20.206], [-2.695, 2.009, 20.207], [-14.909, 4.728, 20.092], [-11.869, 4.736, 20.169], [-8.815, 4.74, 20.136], [-5.672, 4.727, 20.192], [-2.696, 4.73, 20.202]]}, "structure_relaxed_in_r2scan": {"lattice_angstrom": [[0.0, 5.44, 0.0], [-15.386, 0.0, 0.0], [7.368, 2.612, 37.439]], "species": ["Ni", "Ni", "Ni", "Ni", "Ni", "Ni", "Ni", "Ni", "Ni", "Ni", "Ga", "Ga", "Ga", "Ga", "Ga", "Ga", "Ga", "Ga", "Ga", "Ga", "Ni", "Ni", "Ni", "Ni", "Ni", "Ni", "Ni", "Ni", "Ni", "Ni", "Si", "Si", "Si", "Si", "Si", "Si", "Si", "Si", "Ni", "Si", "Si", "Si", "Si", "Si", "Si", "Si", "Si", "Si", "Si", "Si", "Si", "Si", "Si", "Si", "Si", "Si", "Si", "Si", "Si", "Si", "Si", "Si", "Si", "Si", "Si", "Si", "Si", "Si", "Si", "Si", "Si", "Si", "Si", "Si", "Si", "Si", "Si", "Si", "Si", "Si", "Si", "Si", "Si", "Si", "Si", "Si", "Si", "Si", "Si", "Si", "Si", "Si", "Si", "Si", "Si", "Si", "Si", "Si", "Si", "Si", "Si", "Si", "Si", "Si", "Si", "Si", "Si", "Si", "Si", "Si", "Si", "Si", "Si", "Si", "Si", "Si", "Si", "Si", "Si", "Si", "Si", "Si", "Si", "Si", "Si", "Si", "Si", "Ni", "Ni", "Si", "Si", "Si", "Si", "Si", "Si", "Si", "Si", "Ni", "Ni", "Ni", "Ni", "Ni", "Ni", "Ni", "Ni", "Ni", "Ni", "Ga", "Ga", "Ga", "Ga", "Ga", "Ga", "Ga", "Ga", "Ga", "Ga", "Ni", "Ni", "Ni", "Ni", "Ni", "Ni", "Ni", "Ni", "Ni", "Ni", "Ga", "Ga", "Ga", "Ga", "Ga", "Ga", "Ga", "Ga", "Ga", "Ga", "Ni", "Ni", "Ni", "Ni", "Ni", "Ni", "Ni", "Ni", "Ni", "Ni", "Ga", "Ga", "Ga", "Ga", "Ga", "Ga", "Ga", "Ga", "Ga", "Ga"], "cartesian_positions_angstrom": [[-8.435, 3.478, -15.968], [-14.589, 0.752, -15.909], [-5.453, 0.769, -15.863], [-2.375, 3.486, -15.853], [-8.39, 0.757, -15.908], [-14.558, 3.508, -15.855], [-2.328, 0.781, -15.868], [-5.408, 3.484, -15.827], [-11.605, 3.484, -15.776], [-11.636, 0.747, -15.77], [-0.724, 4.849, -14.535], [-0.773, 2.141, -14.538], [-9.894, 2.081, -14.52], [-3.882, 4.894, -14.513], [-9.954, 4.855, -14.483], [-7.013, 4.793, -14.464], [-6.945, 2.166, -14.468], [-13.188, 2.125, -14.428], [-3.878, 2.104, -14.316], [-13.165, 4.819, -14.222], [-11.362, 3.337, -13.091], [-11.615, 0.875, -13.08], [-2.184, 0.725, -13.102], [-2.321, 3.582, -13.045], [-5.571, 0.709, -13.031], [-5.285, 3.58, -12.978], [-8.269, 0.814, -12.896], [-14.836, 3.425, -12.885], [-14.752, 0.852, -12.878], [-8.733, 3.521, -12.682], [-3.803, 4.94, -11.882], [-13.117, 2.366, -11.763], [-10.015, 1.935, -11.749], [-0.785, 4.821, -11.746], [-10.415, 4.851, -11.757], [-6.722, 2.256, -11.74], [-6.975, 4.7, -11.724], [-1.081, 2.178, -11.738], [-12.885, 4.734, -11.597], [-13.415, 1.184, -9.743], [-3.852, 0.278, -9.669], [-11.514, 5.188, -9.626], [-5.882, 1.54, -9.585], [-0.086, 5.418, -9.57], [-9.673, 1.24, -9.534], [-1.83, 1.534, -9.559], [-7.618, 0.005, -9.541], [-3.844, 4.241, -7.761], [-13.454, 2.576, -7.755], [-9.589, 2.67, -7.665], [-15.326, 4.035, -7.688], [-7.705, 4.079, -7.654], [-5.741, 2.841, -7.669], [-1.939, 2.849, -7.661], [-11.546, 3.939, -7.671], [-13.455, 1.332, -5.767], [-9.622, 1.329, -5.75], [-5.756, 1.399, -5.787], [-1.92, 1.388, -5.791], [-11.546, -0.044, -5.792], [-7.683, 0.021, -5.758], [-3.843, 0.041, -5.767], [0.013, -0.004, -5.781], [-11.539, 4.08, -3.846], [-7.693, 4.08, -3.846], [-3.846, 4.08, -3.846], [0.0, 4.08, -3.846], [-9.616, 2.72, -3.846], [-5.77, 2.72, -3.846], [-1.923, 2.72, -3.846], [-13.462, 2.72, -3.846], [-9.616, 1.36, -1.923], [-5.77, 1.36, -1.923], [-1.923, 1.36, -1.923], [-13.462, 1.36, -1.923], [-7.693, 0.0, -1.923], [-3.846, 0.0, -1.923], [0.0, 0.0, -1.923], [-11.539, 0.0, -1.923], [-7.693, 4.08, 0.0], [-3.846, 4.08, 0.0], [0.0, 4.08, 0.0], [-11.539, 4.08, 0.0], [-5.77, 2.72, 0.0], [-1.923, 2.72, 0.0], [-13.462, 2.72, 0.0], [-9.616, 2.72, 0.0], [-5.77, 1.36, 1.923], [-1.923, 1.36, 1.923], [-13.462, 1.36, 1.923], [-9.616, 1.36, 1.923], [-3.846, 0.0, 1.923], [0.0, 0.0, 1.923], [-11.539, 0.0, 1.923], [-7.693, 0.0, 1.923], [-3.846, 4.08, 3.846], [0.0, 4.08, 3.846], [-11.539, 4.08, 3.846], [-7.693, 4.08, 3.846], [-1.923, 2.72, 3.846], [-13.462, 2.72, 3.846], [-9.616, 2.72, 3.846], [-5.77, 2.72, 3.846], [-1.918, 1.362, 5.78], [-13.476, 1.402, 5.793], [-9.615, 1.343, 5.759], [-5.772, 1.308, 5.751], [-0.001, 0.023, 5.772], [-11.552, 0.032, 5.752], [-7.689, -0.039, 5.786], [-3.846, -0.033, 5.796], [-13.476, 2.861, 7.671], [-3.872, 3.942, 7.672], [-7.672, 3.964, 7.673], [-9.64, 2.731, 7.652], [-1.878, 2.746, 7.695], [-11.526, 4.14, 7.675], [-5.777, 2.557, 7.723], [-15.388, 4.212, 7.761], [-9.56, 1.378, 9.544], [-11.612, 0.138, 9.544], [-2.047, 1.35, 9.576], [-3.821, 5.217, 9.606], [-7.82, 5.269, 9.589], [-13.46, 1.628, 9.636], [-5.807, 1.116, 9.652], [-15.353, 0.175, 9.741], [-14.8, 2.129, 11.645], [-5.477, 5.008, 11.522], [-12.351, 2.011, 11.76], [-8.901, 2.149, 11.709], [-2.594, 2.049, 11.744], [-8.676, 4.568, 11.726], [-2.954, 4.672, 11.76], [-11.916, 4.925, 11.778], [-15.002, 4.495, 11.79], [-5.638, 1.93, 11.822], [-10.653, 3.314, 12.698], [-1.244, 0.567, 12.904], [-7.113, 3.305, 12.86], [-1.335, 3.445, 12.919], [-10.141, 0.586, 12.929], [-7.45, 0.691, 12.933], [-4.186, 3.26, 13.035], [-13.515, 0.543, 13.103], [-3.964, 0.735, 13.125], [-13.257, 3.518, 13.127], [-15.048, 2.042, 14.259], [-5.744, 4.775, 14.263], [-8.812, 2.06, 14.428], [-11.857, 1.997, 14.495], [-8.757, 4.694, 14.446], [-15.071, 4.732, 14.456], [-5.777, 1.987, 14.471], [-11.787, 4.777, 14.532], [-2.646, 4.728, 14.576], [-2.593, 2.024, 14.582], [-13.53, 0.671, 15.816], [-13.507, 3.378, 15.828], [-4.272, 0.646, 15.846], [-7.259, 3.384, 15.851], [-10.226, 0.663, 15.849], [-7.267, 0.644, 15.852], [-4.302, 3.388, 15.838], [-1.035, 3.357, 15.896], [-10.248, 3.376, 15.892], [-1.043, 0.672, 15.958], [-14.94, 2.025, 17.343], [-11.86, 2.018, 17.224], [-8.768, 2.01, 17.343], [-5.746, 2.018, 17.321], [-2.683, 2.019, 17.288], [-14.954, 4.732, 17.354], [-11.859, 4.74, 17.236], [-8.77, 4.742, 17.348], [-5.75, 4.734, 17.305], [-2.672, 4.732, 17.282], [-13.326, 0.658, 18.663], [-10.395, 0.657, 18.711], [-7.22, 0.658, 18.774], [-4.187, 0.653, 18.702], [-1.173, 0.657, 18.729], [-13.33, 3.382, 18.666], [-10.37, 3.381, 18.742], [-7.251, 3.373, 18.763], [-4.164, 3.378, 18.719], [-1.191, 3.374, 18.736], [-14.915, 2.014, 20.075], [-11.895, 2.022, 20.144], [-8.817, 2.006, 20.138], [-5.674, 2.015, 20.163], [-2.695, 2.017, 20.186], [-14.912, 4.741, 20.077], [-11.901, 4.739, 20.178], [-8.807, 4.755, 20.141], [-5.687, 4.733, 20.148], [-2.695, 4.73, 20.176]]}}, {"contact_face": "(100)", "contact_strains_percent": [5.7, -0.4], "area_angstrom2": 104.6, "formula": "Ga48Ni63Si139", "electron_barrier_eV": 0.51, "hole_barrier_eV": 0.61, "interface_energy_J_per_m2": 0.59, "k_mesh": [4, 2, 1], "largest_force_eV_per_angstrom": 0.096, "relaxation_settled": true, "thickest_mixed_layer_angstrom": 1.3, "contact_atoms": 111, "contact_atoms_over_3.6_angstrom_from_the_semiconductors": 60, "structure_from_the_learned_potential": {"lattice_angstrom": [[-7.693, 5.44, 0.0], [-3.846, -10.879, 0.0], [-0.035, -0.818, 38.862]], "species": ["Ni", "Ni", "Ni", "Ni", "Ni", "Ni", "Ni", "Ni", "Ni", "Ni", "Ni", "Ni", "Ga", "Ga", "Ga", "Ga", "Ga", "Ga", "Ga", "Ga", "Ga", "Ga", "Ga", "Ga", "Ni", "Ni", "Ni", "Ni", "Ni", "Ni", "Ni", "Ni", "Si", "Ni", "Si", "Ni", "Si", "Si", "Si", "Si", "Ni", "Si", "Si", "Si", "Si", "Ni", "Ni", "Si", "Si", "Si", "Si", "Si", "Si", "Si", "Si", "Si", "Si", "Si", "Si", "Si", "Si", "Si", "Si", "Si", "Si", "Si", "Si", "Si", "Si", "Si", "Si", "Si", "Si", "Si", "Si", "Si", "Si", "Si", "Si", "Si", "Si", "Si", "Si", "Si", "Si", "Si", "Si", "Si", "Si", "Si", "Si", "Si", "Si", "Si", "Si", "Si", "Si", "Si", "Si", "Si", "Si", "Si", "Si", "Si", "Si", "Si", "Si", "Si", "Si", "Si", "Si", "Si", "Si", "Si", "Si", "Si", "Si", "Si", "Si", "Si", "Si", "Si", "Si", "Si", "Si", "Si", "Si", "Si", "Si", "Si", "Si", "Si", "Si", "Si", "Si", "Si", "Si", "Si", "Si", "Si", "Si", "Si", "Si", "Si", "Si", "Si", "Si", "Si", "Si", "Si", "Si", "Si", "Si", "Si", "Si", "Si", "Si", "Si", "Si", "Si", "Si", "Si", "Si", "Si", "Si", "Si", "Si", "Ni", "Ni", "Si", "Si", "Ni", "Si", "Si", "Si", "Si", "Si", "Si", "Si", "Ni", "Ni", "Ni", "Ni", "Ni", "Ni", "Ni", "Ni", "Ni", "Ni", "Ni", "Ga", "Ga", "Ga", "Ga", "Ga", "Ga", "Ga", "Ga", "Ga", "Ga", "Ga", "Ga", "Ni", "Ni", "Ni", "Ni", "Ni", "Ni", "Ni", "Ni", "Ni", "Ni", "Ni", "Ni", "Ga", "Ga", "Ga", "Ga", "Ga", "Ga", "Ga", "Ga", "Ga", "Ga", "Ga", "Ga", "Ni", "Ni", "Ni", "Ni", "Ni", "Ni", "Ni", "Ni", "Ni", "Ni", "Ni", "Ni", "Ga", "Ga", "Ga", "Ga", "Ga", "Ga", "Ga", "Ga", "Ga", "Ga", "Ga", "Ga"], "cartesian_positions_angstrom": [[-7.608, -0.368, -17.841], [-8.537, -3.041, -17.816], [-0.834, 0.542, -17.819], [-4.771, -1.246, -17.775], [-3.719, -7.658, -17.765], [-1.903, -2.212, -17.739], [-2.76, -4.883, -17.744], [-6.661, 2.343, -17.74], [-5.807, -3.987, -17.768], [-3.783, 1.476, -17.749], [-6.694, -6.691, -17.724], [-9.57, -5.788, -17.658], [-4.742, -5.755, -16.468], [-2.844, -0.41, -16.445], [-6.591, -2.153, -16.437], [-5.614, -8.634, -16.412], [-7.698, 4.206, -16.376], [-10.404, -3.899, -16.315], [-3.872, -3.052, -16.299], [-5.701, 0.535, -16.284], [-8.491, 1.338, -16.258], [-7.632, -4.845, -16.233], [-9.422, -1.334, -16.216], [-4.677, 3.278, -16.186], [-2.866, -4.965, -15.132], [-6.391, -6.816, -15.03], [-6.673, 2.434, -15.016], [-3.841, -7.502, -14.969], [-3.693, 1.362, -14.958], [-1.825, -2.278, -14.948], [-9.622, -5.782, -14.931], [-1.454, 0.196, -14.544], [-7.481, -1.782, -14.284], [-4.087, -3.152, -13.886], [-3.415, -0.778, -13.834], [-8.629, -3.706, -13.833], [-10.987, -4.123, -13.806], [-7.591, 4.186, -13.758], [-5.709, -8.599, -13.754], [-4.604, -5.562, -13.743], [-7.477, 0.36, -13.593], [-7.697, -5.748, -13.54], [-5.416, 1.209, -13.428], [-1.785, -4.044, -13.396], [-6.268, -3.694, -13.312], [-9.472, -1.153, -13.256], [-5.543, -1.183, -13.089], [-9.872, -2.972, -11.945], [-7.68, -0.989, -11.728], [-3.863, -6.63, -11.696], [-3.822, -1.371, -11.489], [-5.739, -8.055, -11.49], [-7.634, 3.818, -11.471], [-5.638, 2.56, -11.469], [-7.696, -6.795, -11.444], [-1.968, -2.825, -11.408], [-5.94, -2.619, -11.303], [-9.64, -4.016, -9.777], [-7.648, 5.404, -9.704], [-5.714, -9.538, -9.67], [-3.841, -5.429, -9.648], [-7.733, -5.382, -9.6], [-7.695, 0.05, -9.608], [-3.791, -0.006, -9.576], [-5.712, 1.312, -9.529], [-5.779, -4.082, -9.515], [-1.939, -4.096, -9.49], [-9.632, -2.714, -7.778], [-7.668, 4.098, -7.715], [-5.768, -8.17, -7.728], [-3.861, -6.8, -7.729], [-7.694, -1.374, -7.73], [-7.694, -6.787, -7.698], [-3.819, -1.36, -7.656], [-5.758, 2.724, -7.661], [-1.902, -2.701, -7.628], [-5.754, -2.706, -7.631], [-5.763, -4.091, -5.743], [-5.774, 1.354, -5.755], [-1.913, -4.093, -5.746], [-5.764, -9.509, -5.78], [-9.613, -4.064, -5.811], [-3.841, 0.015, -5.754], [-7.693, -5.437, -5.769], [0.007, 0.009, -5.78], [-3.841, -5.45, -5.783], [-7.693, -0.019, -5.785], [-3.846, -1.36, -3.846], [-7.693, -6.8, -3.846], [-7.693, 4.08, -3.846], [-3.846, -6.8, -3.846], [-7.693, -1.36, -3.846], [-5.77, -8.159, -3.846], [-5.77, -2.72, -3.846], [-9.616, -2.72, -3.846], [-1.923, -2.72, -3.846], [-5.77, 2.72, -3.846], [-5.77, -9.519, -1.923], [-5.77, -4.08, -1.923], [-9.616, -4.08, -1.923], [-1.923, -4.08, -1.923], [-5.77, 1.36, -1.923], [-3.846, -5.44, -1.923], [-3.846, 0.0, -1.923], [-7.693, 0.0, -1.923], [0.0, 0.0, -1.923], [-7.693, -5.44, -1.923], [-3.846, -6.8, 0.0], [-3.846, -1.36, 0.0], [-7.693, -1.36, 0.0], [-7.693, 4.08, 0.0], [-7.693, -6.8, 0.0], [-1.923, -2.72, 0.0], [-5.77, -8.159, 0.0], [-5.77, 2.72, 0.0], [-9.616, -2.72, 0.0], [-5.77, -2.72, 0.0], [-1.923, -4.08, 1.923], [-5.77, -9.519, 1.923], [-5.77, 1.36, 1.923], [-9.616, -4.08, 1.923], [-5.77, -4.08, 1.923], [0.0, 0.0, 1.923], [-3.846, -5.44, 1.923], [-7.693, -5.44, 1.923], [-7.693, 0.0, 1.923], [-3.846, 0.0, 1.923], [-7.693, 4.08, 3.846], [-3.846, -6.8, 3.846], [-7.693, -6.8, 3.846], [-7.693, -1.36, 3.846], [-3.846, -1.36, 3.846], [-9.616, -2.72, 3.846], [-1.923, -2.72, 3.846], [-5.77, -2.72, 3.846], [-5.77, 2.72, 3.846], [-5.77, -8.159, 3.846], [-9.618, -4.051, 5.772], [-1.929, -4.097, 5.821], [-5.802, -4.098, 5.746], [-5.763, 1.318, 5.729], [-5.752, -9.502, 5.764], [-7.701, -0.016, 5.825], [0.015, 0.017, 5.739], [-3.826, 0.014, 5.729], [-7.715, -5.456, 5.773], [-3.869, -5.431, 5.807], [-3.868, -1.415, 7.568], [-7.65, 4.008, 7.572], [-9.676, -2.657, 7.679], [-5.783, -2.721, 7.632], [-5.747, -8.147, 7.697], [-5.752, 2.653, 7.634], [-7.699, -6.84, 7.693], [-1.917, -2.683, 7.732], [-7.708, -1.364, 7.797], [-3.871, -6.72, 7.798], [-1.919, 1.106, 9.376], [-7.751, -5.296, 9.447], [-9.747, -4.098, 9.488], [-7.658, 5.254, 9.505], [-3.875, -0.175, 9.509], [-5.696, 1.323, 9.591], [-5.822, -3.95, 9.605], [-4.19, -5.667, 9.936], [-7.529, -0.459, 10.006], [-1.871, -3.037, 10.108], [-7.513, 1.656, 10.948], [-3.669, -3.874, 11.312], [-7.448, 3.928, 11.494], [-3.218, -1.344, 11.476], [-5.758, -0.37, 11.44], [-9.951, -3.035, 11.561], [-6.405, -2.726, 11.536], [-9.363, 0.495, 11.556], [-5.87, -9.411, 11.618], [-5.404, -6.808, 11.631], [-7.632, -5.792, 11.687], [-5.304, 2.152, 11.744], [-8.308, -1.459, 11.956], [-3.219, -6.441, 11.972], [-1.56, -2.77, 12.558], [-7.18, -7.878, 12.611], [-5.735, -4.656, 12.839], [-8.285, -3.921, 12.854], [-4.21, -8.521, 12.853], [-3.83, 0.524, 12.857], [-1.197, -0.244, 12.864], [-9.399, -6.683, 12.88], [-4.723, -2.131, 12.971], [-10.514, -4.764, 13.914], [-3.601, -4.009, 13.947], [-8.497, 0.65, 14.005], [-5.876, -0.252, 14.021], [-9.606, -2.019, 14.065], [-7.568, 3.383, 14.169], [-4.694, -6.536, 14.187], [-7.543, -5.729, 14.294], [-2.858, -1.244, 14.289], [-6.656, -2.93, 14.299], [-5.906, -9.371, 14.34], [-4.852, 2.362, 14.358], [-1.799, -3.07, 15.488], [-3.81, -8.444, 15.496], [-7.744, -1.124, 15.563], [-8.693, -3.825, 15.544], [-9.592, -6.548, 15.555], [-2.754, -5.657, 15.576], [-5.614, -4.82, 15.63], [-4.765, -2.093, 15.621], [-6.742, 1.472, 15.62], [-0.908, -0.304, 15.617], [-6.661, -7.497, 15.667], [-3.936, 0.563, 15.678], [-10.555, -4.784, 16.909], [-7.655, -5.674, 16.965], [-4.706, -6.641, 16.971], [-7.644, 3.334, 16.959], [-4.785, 2.468, 17.005], [-5.745, -9.356, 16.992], [-8.626, 0.654, 17.003], [-5.79, -0.314, 16.978], [-2.812, -1.209, 16.969], [-9.626, -2.066, 16.947], [-6.71, -2.996, 16.946], [-3.74, -3.891, 16.933], [-9.589, -6.606, 18.327], [-6.697, -7.515, 18.38], [-3.807, -8.452, 18.35], [-6.687, 1.548, 18.374], [-3.839, 0.643, 18.368], [-0.896, -0.282, 18.326], [-7.696, -1.183, 18.329], [-4.74, -2.103, 18.32], [-1.893, -2.986, 18.386], [-8.65, -3.882, 18.289], [-5.7, -4.827, 18.323], [-2.842, -5.698, 18.391], [-10.5, -4.818, 19.716], [-7.697, -5.715, 19.723], [-4.759, -6.628, 19.741], [-7.644, 3.338, 19.738], [-4.792, 2.476, 19.79], [-5.733, -9.333, 19.73], [-8.607, 0.647, 19.754], [-5.732, -0.27, 19.72], [-2.844, -1.168, 19.721], [-9.584, -2.084, 19.736], [-6.686, -2.994, 19.656], [-3.837, -3.911, 19.755]]}, "structure_relaxed_in_r2scan": {"lattice_angstrom": [[-7.693, 5.44, 0.0], [-3.846, -10.879, 0.0], [-0.029, -0.815, 38.86]], "species": ["Ni", "Ni", "Ni", "Ni", "Ni", "Ni", "Ni", "Ni", "Ni", "Ni", "Ni", "Ni", "Ga", "Ga", "Ga", "Ga", "Ga", "Ga", "Ga", "Ga", "Ga", "Ga", "Ga", "Ga", "Ni", "Ni", "Ni", "Ni", "Ni", "Ni", "Ni", "Ni", "Si", "Ni", "Si", "Ni", "Si", "Si", "Si", "Si", "Ni", "Si", "Si", "Si", "Si", "Ni", "Ni", "Si", "Si", "Si", "Si", "Si", "Si", "Si", "Si", "Si", "Si", "Si", "Si", "Si", "Si", "Si", "Si", "Si", "Si", "Si", "Si", "Si", "Si", "Si", "Si", "Si", "Si", "Si", "Si", "Si", "Si", "Si", "Si", "Si", "Si", "Si", "Si", "Si", "Si", "Si", "Si", "Si", "Si", "Si", "Si", "Si", "Si", "Si", "Si", "Si", "Si", "Si", "Si", "Si", "Si", "Si", "Si", "Si", "Si", "Si", "Si", "Si", "Si", "Si", "Si", "Si", "Si", "Si", "Si", "Si", "Si", "Si", "Si", "Si", "Si", "Si", "Si", "Si", "Si", "Si", "Si", "Si", "Si", "Si", "Si", "Si", "Si", "Si", "Si", "Si", "Si", "Si", "Si", "Si", "Si", "Si", "Si", "Si", "Si", "Si", "Si", "Si", "Si", "Si", "Si", "Si", "Si", "Si", "Si", "Si", "Si", "Si", "Si", "Si", "Si", "Si", "Si", "Si", "Si", "Si", "Si", "Ni", "Ni", "Si", "Si", "Ni", "Si", "Si", "Si", "Si", "Si", "Si", "Si", "Ni", "Ni", "Ni", "Ni", "Ni", "Ni", "Ni", "Ni", "Ni", "Ni", "Ni", "Ga", "Ga", "Ga", "Ga", "Ga", "Ga", "Ga", "Ga", "Ga", "Ga", "Ga", "Ga", "Ni", "Ni", "Ni", "Ni", "Ni", "Ni", "Ni", "Ni", "Ni", "Ni", "Ni", "Ni", "Ga", "Ga", "Ga", "Ga", "Ga", "Ga", "Ga", "Ga", "Ga", "Ga", "Ga", "Ga", "Ni", "Ni", "Ni", "Ni", "Ni", "Ni", "Ni", "Ni", "Ni", "Ni", "Ni", "Ni", "Ga", "Ga", "Ga", "Ga", "Ga", "Ga", "Ga", "Ga", "Ga", "Ga", "Ga", "Ga"], "cartesian_positions_angstrom": [[-7.63, -0.344, -17.836], [-8.532, -3.041, -17.802], [-0.825, 0.533, -17.825], [-4.776, -1.223, -17.763], [-3.744, -7.702, -17.774], [-1.931, -2.197, -17.714], [-2.758, -4.886, -17.766], [-6.676, 2.337, -17.721], [-5.858, -4.0, -17.744], [-3.818, 1.478, -17.715], [-6.699, -6.696, -17.716], [-9.599, -5.81, -17.64], [-4.742, -5.772, -16.484], [-2.845, -0.399, -16.441], [-6.617, -2.132, -16.453], [-5.627, -8.646, -16.411], [-7.713, 4.201, -16.366], [-10.385, -3.897, -16.304], [-3.894, -3.064, -16.309], [-5.72, 0.558, -16.278], [-8.537, 1.349, -16.272], [-7.659, -4.889, -16.252], [-9.464, -1.345, -16.238], [-4.71, 3.262, -16.139], [-2.886, -4.99, -15.143], [-6.377, -6.805, -15.037], [-6.764, 2.406, -14.978], [-3.846, -7.528, -14.97], [-3.679, 1.339, -14.956], [-1.864, -2.275, -14.961], [-9.641, -5.774, -14.925], [-1.482, 0.161, -14.504], [-7.424, -1.795, -14.287], [-4.096, -3.166, -13.915], [-3.434, -0.785, -13.826], [-8.638, -3.69, -13.856], [-10.999, -4.123, -13.81], [-7.605, 4.199, -13.758], [-5.689, -8.617, -13.771], [-4.653, -5.561, -13.765], [-7.447, 0.348, -13.539], [-7.671, -5.716, -13.552], [-5.389, 1.187, -13.442], [-1.756, -4.062, -13.443], [-6.256, -3.704, -13.259], [-9.436, -1.148, -13.264], [-5.539, -1.202, -13.034], [-9.862, -2.968, -11.966], [-7.666, -1.002, -11.698], [-3.856, -6.608, -11.728], [-3.807, -1.383, -11.478], [-5.721, -8.054, -11.504], [-7.623, 3.821, -11.466], [-5.622, 2.559, -11.491], [-7.687, -6.787, -11.461], [-1.947, -2.843, -11.438], [-5.937, -2.623, -11.26], [-9.632, -4.004, -9.779], [-7.642, 5.414, -9.705], [-5.713, -9.535, -9.671], [-3.832, -5.437, -9.658], [-7.731, -5.382, -9.604], [-7.683, 0.056, -9.599], [-3.784, -0.009, -9.581], [-5.699, 1.321, -9.539], [-5.768, -4.097, -9.489], [-1.934, -4.094, -9.497], [-9.628, -2.712, -7.776], [-7.665, 4.103, -7.721], [-5.763, -8.165, -7.732], [-3.857, -6.797, -7.73], [-7.69, -1.372, -7.722], [-7.693, -6.786, -7.702], [-3.817, -1.356, -7.658], [-5.755, 2.727, -7.666], [-1.9, -2.694, -7.637], [-5.75, -2.705, -7.624], [-5.762, -4.089, -5.741], [-5.772, 1.358, -5.759], [-1.91, -4.087, -5.753], [-5.763, -9.507, -5.784], [-9.613, -4.064, -5.811], [-3.839, 0.016, -5.756], [-7.691, -5.437, -5.771], [0.01, 0.008, -5.782], [-3.838, -5.446, -5.785], [-7.69, -0.013, -5.783], [-3.846, -1.36, -3.846], [-7.693, -6.8, -3.846], [-7.693, 4.08, -3.846], [-3.846, -6.8, -3.846], [-7.693, -1.36, -3.846], [-5.77, -8.159, -3.846], [-5.77, -2.72, -3.846], [-9.616, -2.72, -3.846], [-1.923, -2.72, -3.846], [-5.77, 2.72, -3.846], [-5.77, -9.519, -1.923], [-5.77, -4.08, -1.923], [-9.616, -4.08, -1.923], [-1.923, -4.08, -1.923], [-5.77, 1.36, -1.923], [-3.846, -5.44, -1.923], [-3.846, 0.0, -1.923], [-7.693, 0.0, -1.923], [0.0, 0.0, -1.923], [-7.693, -5.44, -1.923], [-3.846, -6.8, 0.0], [-3.846, -1.36, 0.0], [-7.693, -1.36, 0.0], [-7.693, 4.08, 0.0], [-7.693, -6.8, 0.0], [-1.923, -2.72, 0.0], [-5.77, -8.159, 0.0], [-5.77, 2.72, 0.0], [-9.616, -2.72, 0.0], [-5.77, -2.72, 0.0], [-1.923, -4.08, 1.923], [-5.77, -9.519, 1.923], [-5.77, 1.36, 1.923], [-9.616, -4.08, 1.923], [-5.77, -4.08, 1.923], [0.0, 0.0, 1.923], [-3.846, -5.44, 1.923], [-7.693, -5.44, 1.923], [-7.693, 0.0, 1.923], [-3.846, 0.0, 1.923], [-7.693, 4.08, 3.846], [-3.846, -6.8, 3.846], [-7.693, -6.8, 3.846], [-7.693, -1.36, 3.846], [-3.846, -1.36, 3.846], [-9.616, -2.72, 3.846], [-1.923, -2.72, 3.846], [-5.77, -2.72, 3.846], [-5.77, 2.72, 3.846], [-5.77, -8.159, 3.846], [-9.615, -4.053, 5.772], [-1.928, -4.099, 5.814], [-5.801, -4.098, 5.748], [-5.764, 1.318, 5.729], [-5.746, -9.498, 5.77], [-7.699, -0.019, 5.819], [0.018, 0.016, 5.742], [-3.821, 0.018, 5.734], [-7.715, -5.459, 5.778], [-3.866, -5.431, 5.802], [-3.866, -1.406, 7.577], [-7.648, 4.012, 7.584], [-9.669, -2.653, 7.679], [-5.777, -2.725, 7.635], [-5.738, -8.13, 7.696], [-5.75, 2.643, 7.637], [-7.701, -6.84, 7.7], [-1.916, -2.69, 7.722], [-7.699, -1.357, 7.791], [-3.859, -6.705, 7.799], [-1.904, 1.148, 9.396], [-7.739, -5.297, 9.459], [-9.741, -4.094, 9.491], [-7.66, 5.266, 9.519], [-3.829, -0.177, 9.526], [-5.674, 1.316, 9.593], [-5.818, -3.938, 9.617], [-4.205, -5.681, 9.961], [-7.518, -0.453, 10.0], [-1.844, -3.04, 10.099], [-7.505, 1.638, 10.953], [-3.664, -3.866, 11.29], [-7.477, 3.905, 11.477], [-3.188, -1.326, 11.499], [-5.769, -0.374, 11.44], [-9.93, -3.013, 11.548], [-6.41, -2.738, 11.556], [-9.362, 0.486, 11.532], [-5.848, -9.35, 11.651], [-5.414, -6.804, 11.671], [-7.631, -5.795, 11.71], [-5.289, 2.16, 11.716], [-8.299, -1.468, 11.932], [-3.213, -6.436, 11.977], [-1.594, -2.795, 12.546], [-7.215, -7.877, 12.623], [-5.742, -4.669, 12.835], [-8.279, -3.896, 12.848], [-4.128, -8.522, 12.882], [-3.84, 0.533, 12.855], [-1.234, -0.267, 12.833], [-9.43, -6.701, 12.857], [-4.717, -2.123, 12.96], [-10.511, -4.785, 13.93], [-3.622, -4.006, 13.955], [-8.506, 0.618, 13.974], [-5.874, -0.248, 14.008], [-9.62, -2.042, 14.066], [-7.586, 3.395, 14.141], [-4.678, -6.53, 14.176], [-7.58, -5.734, 14.29], [-2.872, -1.236, 14.296], [-6.645, -2.947, 14.301], [-5.886, -9.367, 14.318], [-4.871, 2.379, 14.358], [-1.748, -3.079, 15.412], [-3.82, -8.434, 15.521], [-7.755, -1.131, 15.54], [-8.678, -3.819, 15.551], [-9.641, -6.543, 15.531], [-2.749, -5.646, 15.569], [-5.616, -4.847, 15.629], [-4.787, -2.086, 15.617], [-6.758, 1.462, 15.58], [-0.911, -0.306, 15.599], [-6.598, -7.482, 15.626], [-3.929, 0.598, 15.669], [-10.547, -4.784, 16.907], [-7.66, -5.692, 16.962], [-4.698, -6.635, 16.984], [-7.654, 3.32, 16.948], [-4.772, 2.488, 16.995], [-5.765, -9.365, 16.989], [-8.628, 0.669, 16.993], [-5.785, -0.308, 16.966], [-2.822, -1.199, 16.964], [-9.635, -2.066, 16.949], [-6.7, -3.0, 16.951], [-3.744, -3.876, 16.919], [-9.603, -6.616, 18.316], [-6.687, -7.518, 18.384], [-3.847, -8.484, 18.348], [-6.673, 1.537, 18.357], [-3.863, 0.662, 18.381], [-0.88, -0.29, 18.311], [-7.703, -1.178, 18.32], [-4.727, -2.1, 18.326], [-1.905, -2.96, 18.382], [-8.63, -3.878, 18.291], [-5.71, -4.831, 18.34], [-2.831, -5.668, 18.378], [-10.487, -4.829, 19.714], [-7.715, -5.729, 19.726], [-4.754, -6.629, 19.741], [-7.649, 3.324, 19.735], [-4.796, 2.484, 19.802], [-5.756, -9.347, 19.738], [-8.613, 0.677, 19.747], [-5.741, -0.269, 19.722], [-2.84, -1.15, 19.724], [-9.598, -2.09, 19.728], [-6.685, -2.985, 19.663], [-3.851, -3.906, 19.761]]}}], "notes_on_the_results": {"notes": ["the search could add or remove atoms at the chemical potentials given, as if from a reservoir, and the interface energy includes what that gained; had the two crystals been their only source, with pure elements left over, the same cells would give 1.02 J/m², or less if those elements reacted in turn"]}, "run_times": ["structure search with the learned potential PET-MAD, 5 runs (111 to 250 atoms): 515 to 1,360 s each on 16 vCPUs (AMD EPYC, Intel Xeon).", "r²SCAN relaxation in our DFT code, 3 runs (152 to 250 atoms): 184 to 630 s each on 16 vCPUs (AMD EPYC, Intel Xeon).", "r²SCAN single point in our DFT code (152 atoms): 431 s on 16 vCPUs (AMD EPYC).", "r²SCAN single point in our DFT code (197 atoms): 586 s on 16 vCPUs (Intel Xeon).", "r²SCAN single point in our DFT code (250 atoms): 153 s on 60 vCPUs (Intel Xeon)."]}